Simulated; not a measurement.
{"formula": "SrFe3O(PO4)3", "space_group": "P2_1/m", "property": "Raman spectrum", "method": {"name": "harmonic modes at Γ, from force constants by displacements in r²SCAN+U, and Raman tensors by perturbation theory in PBEsol, with Placzek's formula for a powder's areas at 532 nm and 300 K, off resonance", "program": "The DFT code, with our own scripts for the modes, their symmetries and their areas", "known_error": "In our tests on 11 magnets with a gap, ten of them with a U, half of 62 measured Raman lines were met within 1.2%, and nine in ten within 3.8%."}, "notes": ["Strongest means of largest area. Widths aren't calculated, and a narrow line may stand taller.", "At third order the DFT code takes a magnet only in a GGA without a U, whose gap is usually far too narrow, and the response may then be several times too large. So the lines' areas, the permittivity and any longitudinal frequency are unsettled, and nothing that rests on them counts as a value.", "Only a few kinds of bond are examined in naming a mode's motion, so it may also stretch others.", "Scattering by magnons is left out.", "The remaining notes are on the crystal's structure and ground state.", "In our tests on oxides, the gap in r²SCAN with a U missed measured ones by 0.5 eV on average, and was about as often too wide as too narrow.", "r²SCAN+U can choose the wrong magnetic order, or give one to a crystal that really has none."], "caution": "Some of these results are doubtful; see the notes after them.", "structure": {"cell": {"a": 7.594, "b": 6.377, "c": 10.347, "beta": 99.67}, "sites": [["Sr", "2e", 0.3326, 0.25, 0.7983], ["Fe", "2a", 0, 0, 0], ["Fe", "2e", 0.3474, 0.25, 0.1974], ["Fe", "2e", 0.7883, 0.25, 0.44], ["P", "2e", 0.2156, 0.25, 0.4807], ["P", "2e", 0.6857, 0.25, 0.1148], ["P", "2e", 0.7453, 0.25, 0.7626], ["O", "2e", 0.0236, 0.25, 0.4042], ["O", "2e", 0.1228, 0.25, 0.0904], ["O", "2e", 0.3475, 0.25, 0.3861], ["O", "2e", 0.494, 0.25, 0.0395], ["O", "2e", 0.6497, 0.25, 0.2584], ["O", "2e", 0.7973, 0.25, 0.6271], ["O", "2e", 0.9215, 0.25, 0.8662], ["O", "4f", 0.2097, 0.5527, 0.9097], ["O", "4f", 0.2467, 0.0594, 0.5745], ["O", "4f", 0.3686, 0.5613, 0.2119]], "relaxed_in": "r²SCAN+U (U = 2.5 eV on Fe)", "starting_structure": "a measured one from the Crystallography Open Database"}, "values": {"lines_allowed_by_symmetry": 57, "strongest_line_cm-1": null, "strongest_line_percent_of_area": null, "strongest_line_efficiency_1e-9_per_cm_per_sr": null, "total_efficiency_1e-9_per_cm_per_sr": null, "lines": [{"frequency_cm-1": 64, "symmetry": "Bg", "area_percent_of_strongest": null, "kinetic_energy_and_motion": "O 92%; turns PO₄ groups"}, {"frequency_cm-1": 87, "symmetry": "Bg", "area_percent_of_strongest": null, "kinetic_energy_and_motion": "Sr 63%, O 29%"}, {"frequency_cm-1": 89, "symmetry": "Ag", "area_percent_of_strongest": null, "kinetic_energy_and_motion": "O 35%, Sr 35%, Fe 17%"}, {"frequency_cm-1": 111, "symmetry": "Bg", "area_percent_of_strongest": null, "kinetic_energy_and_motion": "O 53%, Fe 29%, P 17%"}, {"frequency_cm-1": 111, "symmetry": "Ag", "area_percent_of_strongest": null, "kinetic_energy_and_motion": "O 46%, Sr 36%"}, {"frequency_cm-1": 116, "symmetry": "Ag", "area_percent_of_strongest": null, "kinetic_energy_and_motion": "Sr 51%, O 28%"}, {"frequency_cm-1": 124, "symmetry": "Ag", "area_percent_of_strongest": null, "kinetic_energy_and_motion": "O 48%, Sr 20%, Fe 18%"}, {"frequency_cm-1": 133, "symmetry": "Bg", "area_percent_of_strongest": null, "kinetic_energy_and_motion": "O 68%, P 17%"}, {"frequency_cm-1": 154, "symmetry": "Bg", "area_percent_of_strongest": null, "kinetic_energy_and_motion": "Fe 43%, O 39%"}, {"frequency_cm-1": 154, "symmetry": "Ag", "area_percent_of_strongest": null, "kinetic_energy_and_motion": "O 50%, Fe 25%, P 22%; shifts PO₄ groups"}, {"frequency_cm-1": 169, "symmetry": "Ag", "area_percent_of_strongest": null, "kinetic_energy_and_motion": "O 69%"}, {"frequency_cm-1": 177, "symmetry": "Ag", "area_percent_of_strongest": null, "kinetic_energy_and_motion": "O 46%, Fe 28%, P 16%"}, {"frequency_cm-1": 181, "symmetry": "Bg", "area_percent_of_strongest": null, "kinetic_energy_and_motion": "O 87%; turns PO₄ groups"}, {"frequency_cm-1": 201, "symmetry": "Ag", "area_percent_of_strongest": null, "kinetic_energy_and_motion": "O 51%, Fe 22%"}, {"frequency_cm-1": 203, "symmetry": "Ag", "area_percent_of_strongest": null, "kinetic_energy_and_motion": "O 66%"}, {"frequency_cm-1": 215, "symmetry": "Bg", "area_percent_of_strongest": null, "kinetic_energy_and_motion": "O 74%"}, {"frequency_cm-1": 231, "symmetry": "Ag", "area_percent_of_strongest": null, "kinetic_energy_and_motion": "Fe 53%, O 33%"}, {"frequency_cm-1": 244, "symmetry": "Bg", "area_percent_of_strongest": null, "kinetic_energy_and_motion": "O 74%, Fe 25%"}, {"frequency_cm-1": 252, "symmetry": "Bg", "area_percent_of_strongest": null, "kinetic_energy_and_motion": "O 82%"}, {"frequency_cm-1": 266, "symmetry": "Ag", "area_percent_of_strongest": null, "kinetic_energy_and_motion": "O 72%, P 19%; shifts PO₄ groups"}, {"frequency_cm-1": 281, "symmetry": "Ag", "area_percent_of_strongest": null, "kinetic_energy_and_motion": "O 46%, Fe 39%, P 15%"}, {"frequency_cm-1": 287, "symmetry": "Ag", "area_percent_of_strongest": null, "kinetic_energy_and_motion": "O 66%, P 19%; shifts PO₄ groups"}, {"frequency_cm-1": 316, "symmetry": "Ag", "area_percent_of_strongest": null, "kinetic_energy_and_motion": "O 64%, Fe 27%"}, {"frequency_cm-1": 318, "symmetry": "Bg", "area_percent_of_strongest": null, "kinetic_energy_and_motion": "O 85%; turns PO₄ groups"}, {"frequency_cm-1": 329, "symmetry": "Ag", "area_percent_of_strongest": null, "kinetic_energy_and_motion": "O 64%, Fe 33%; stretches Fe–O"}, {"frequency_cm-1": 333, "symmetry": "Ag", "area_percent_of_strongest": null, "kinetic_energy_and_motion": "O 55%, Fe 40%"}, {"frequency_cm-1": 344, "symmetry": "Bg", "area_percent_of_strongest": null, "kinetic_energy_and_motion": "O 83%, Fe 16%"}, {"frequency_cm-1": 370, "symmetry": "Bg", "area_percent_of_strongest": null, "kinetic_energy_and_motion": "O 80%, Fe 18%; stretches Fe–O"}, {"frequency_cm-1": 377, "symmetry": "Bg", "area_percent_of_strongest": null, "kinetic_energy_and_motion": "O 85%; bends PO₄ groups"}, {"frequency_cm-1": 388, "symmetry": "Bg", "area_percent_of_strongest": null, "kinetic_energy_and_motion": "O 85%"}, {"frequency_cm-1": 406, "symmetry": "Bg", "area_percent_of_strongest": null, "kinetic_energy_and_motion": "O 98%; bends PO₄ groups"}, {"frequency_cm-1": 441, "symmetry": "Ag", "area_percent_of_strongest": null, "kinetic_energy_and_motion": "O 95%; bends PO₄ groups"}, {"frequency_cm-1": 458, "symmetry": "Bg", "area_percent_of_strongest": null, "kinetic_energy_and_motion": "O 89%; stretches Fe–O"}, {"frequency_cm-1": 485, "symmetry": "Ag", "area_percent_of_strongest": null, "kinetic_energy_and_motion": "O 95%; bends PO₄ groups"}, {"frequency_cm-1": 521, "symmetry": "Ag", "area_percent_of_strongest": null, "kinetic_energy_and_motion": "O 89%; bends PO₄ groups"}, {"frequency_cm-1": 529, "symmetry": "Ag", "area_percent_of_strongest": null, "kinetic_energy_and_motion": "O 72%, P 24%; bends PO₄ groups"}, {"frequency_cm-1": 539, "symmetry": "Bg", "area_percent_of_strongest": null, "kinetic_energy_and_motion": "O 68%, P 27%; bends PO₄ groups"}, {"frequency_cm-1": 553, "symmetry": "Ag", "area_percent_of_strongest": null, "kinetic_energy_and_motion": "O 79%, P 19%; bends PO₄ groups"}, {"frequency_cm-1": 570, "symmetry": "Bg", "area_percent_of_strongest": null, "kinetic_energy_and_motion": "O 77%, P 20%; bends PO₄ groups"}, {"frequency_cm-1": 590, "symmetry": "Ag", "area_percent_of_strongest": null, "kinetic_energy_and_motion": "O 68%, P 27%; bends PO₄ groups"}, {"frequency_cm-1": 593, "symmetry": "Bg", "area_percent_of_strongest": null, "kinetic_energy_and_motion": "O 74%, P 26%; bends PO₄ groups"}, {"frequency_cm-1": 604, "symmetry": "Ag", "area_percent_of_strongest": null, "kinetic_energy_and_motion": "O 74%, P 24%; bends PO₄ groups"}, {"frequency_cm-1": 630, "symmetry": "Ag", "area_percent_of_strongest": null, "kinetic_energy_and_motion": "O 69%, P 27%; bends PO₄ groups"}, {"frequency_cm-1": 651, "symmetry": "Ag", "area_percent_of_strongest": null, "kinetic_energy_and_motion": "O 72%, P 22%; bends PO₄ groups"}, {"frequency_cm-1": 660, "symmetry": "Ag", "area_percent_of_strongest": null, "kinetic_energy_and_motion": "O 83%; stretches Fe–O"}, {"frequency_cm-1": 947, "symmetry": "Ag", "area_percent_of_strongest": null, "kinetic_energy_and_motion": "O 72%, P 27%; stretches P–O"}, {"frequency_cm-1": 973, "symmetry": "Bg", "area_percent_of_strongest": null, "kinetic_energy_and_motion": "O 60%, P 40%; stretches P–O antisymmetrically"}, {"frequency_cm-1": 974, "symmetry": "Ag", "area_percent_of_strongest": null, "kinetic_energy_and_motion": "O 85%; stretches P–O"}, {"frequency_cm-1": 992, "symmetry": "Ag", "area_percent_of_strongest": null, "kinetic_energy_and_motion": "O 86%; stretches P–O"}, {"frequency_cm-1": 1007, "symmetry": "Ag", "area_percent_of_strongest": null, "kinetic_energy_and_motion": "O 70%, P 29%; stretches P–O antisymmetrically"}, {"frequency_cm-1": 1017, "symmetry": "Ag", "area_percent_of_strongest": null, "kinetic_energy_and_motion": "O 87%; stretches P–O"}, {"frequency_cm-1": 1036, "symmetry": "Bg", "area_percent_of_strongest": null, "kinetic_energy_and_motion": "O 59%, P 41%; stretches P–O antisymmetrically"}, {"frequency_cm-1": 1038, "symmetry": "Ag", "area_percent_of_strongest": null, "kinetic_energy_and_motion": "O 76%, P 23%; stretches P–O"}, {"frequency_cm-1": 1062, "symmetry": "Bg", "area_percent_of_strongest": null, "kinetic_energy_and_motion": "O 59%, P 41%; stretches P–O antisymmetrically"}, {"frequency_cm-1": 1080, "symmetry": "Ag", "area_percent_of_strongest": null, "kinetic_energy_and_motion": "O 63%, P 37%; stretches P–O antisymmetrically"}, {"frequency_cm-1": 1105, "symmetry": "Ag", "area_percent_of_strongest": null, "kinetic_energy_and_motion": "O 61%, P 39%; stretches P–O antisymmetrically"}, {"frequency_cm-1": 1165, "symmetry": "Ag", "area_percent_of_strongest": null, "kinetic_energy_and_motion": "O 63%, P 37%; stretches P–O antisymmetrically"}], "optical_modes_by_where_symmetry_allows_them": {"Raman": "35Ag + 22Bg", "infrared": "24Au + 36Bu"}, "mean_electronic_permittivity_in_PBEsol": null}, "ground_state": {"method": "r²SCAN+U", "program": "dft", "energy_above_hull_meV_per_atom": 0, "magnetic_order": "ferrimagnetic", "kind_of_order_is_decided_in_this_method": false}, "notes_on_the_results": {"notes": ["By the unsettled areas, the line of largest area, at 1105 cm⁻¹ and of symmetry Ag, has an efficiency of 5671 × 10⁻⁹ per cm and steradian, and 18% of the area of all the lines. Together, they have 31344 × 10⁻⁹ per cm and steradian.", "The line at 1165 cm⁻¹ is 72% as strong as the strongest, so the calculation's error could make them change places.", "In the vibration at 1105 cm⁻¹, with the largest move of an atom taken as 0.1 Å, the first-order changes of length include −0.14 to +0.18 Å for P–O (1.51 to 1.57 Å long, and changing most at 1.53), −0.06 to +0.07 Å for Fe–O (1.87 to 2.13 Å long, and changing most at 2.01) and −0.08 to +0.01 Å for Sr–O (2.51 to 2.60 Å long, and changing most at 2.59).", "For the three strongest lines by the unsettled areas, the sites with at least 15% of the kinetic energy are: P2 (32%), O8 (23%) and O4 (16%) in the Ag line at 1105 cm⁻¹; O6 (25%), O3 (24%), P3 (19%) and P1 (16%) in the Ag line at 1165 cm⁻¹; O10 (51%) in the Ag line at 1038 cm⁻¹. An element's sites are numbered in the structure's order.", "With a least direct gap of only 0.58 eV in PBEsol, the Raman strengths are rough, and in our test a gap of 1.2 eV gave ZnO the wrong strongest line. They grow fast as a gap narrows, so any error in the gap shows in them, and a laser of 2.33 eV that is near the real gap, or above it, gives other strengths, by resonance.", "A separate calculation of its harmonic spectrum, by frozen waves, found no imaginary mode at its own wavevectors.", "The remaining notes are on the crystal's structure and ground state.", "The magnetic order is undecided, since the lowest states are too close to rank with confidence."]}, "run_times": {"this_property": ["r²SCAN+U finite-difference Γ-point phonons with their ground state (40 atoms, 36 k-points, spin-polarised): 2.5 h on 16 vCPUs (Intel Xeon).", "PBEsol single point (40 atoms, 18 k-points, spin-polarised): 53 s on 4 vCPUs (Intel Xeon).", "PBEsol single point (40 atoms, 80 k-points, spin-polarised): 88 s on 16 vCPUs (Intel Xeon).", "PBEsol DFPT Raman tensors and χ⁽²⁾ with their ground state (40 atoms, 36 k-points, 144-point k-mesh for the field's response in a reduced basis, spin-polarised): 75 min on 32 vCPUs (Intel Xeon).", "PBEsol single point with band energies, 2 runs (40 atoms, 80 k-points, spin-polarised): 70 s (bands at 72 k-points) and 86 s (bands at 101 k-points) on 16 vCPUs (Intel Xeon).", "Together these used 81 vCPU-hours."]}}